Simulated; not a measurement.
{"material": "amorphous SiO₂/largely crystalline HfO₂ with an oxide layer of 50% Sm and 50% Te", "family": "dipole layers between amorphous silica and largely crystalline hafnia", "design": {"dopant": "Sm", "codopant": "Te", "share": 50}, "added_cations_1e14_per_cm2": {"Sm": 3.63, "Te": 3.63}, "method": "Learned potentials made this structure. NEP89 quenched the two films, and PET-MAD relaxed them, and then, with every mass set to 25 u, melted the middle of the stack at 5000 K, held it at 3200 K for 4.5 ps, cooled it to 1400 K in 9 ps and then to 100 K, and relaxed it. r²SCAN in our DFT code at 500 eV (PAW, Γ point, dipole correction) then relaxed it for up to 12 steps, towards 0.12 eV/Å. Atoms tagged 0 stayed where the potentials put them, and those tagged 2 moved as one body. The undoped stacks' and crystalline oxides' values were calculated beforehand in our DFT code, with the same PAW files. A threshold shift is the vacuum step of a blank, which is the same stack with a layer of HfO₂, less this stack's. The learned potential is poor for open 4f shells, so it melted Y in place of Sm, and only the DFT relaxation tells the two apart. There Sm is trivalent, with its 4f electrons held in the core, so their levels are left out of the gap.", "check_against_measurements": "This method missed its check: for six elements, differences between mean shifts were 0.32 V off, where 0.25 was allowed and predicting no change gives 0.44. That supports a large change's direction, and not its size. The other quantities are unchecked. No measured shift was compared for Sm. No measured shift was compared for Te.", "limits": "There is no silicon channel, gate metal or fixed charge, and the layer was put at the interface by hand. The potentials have no explicit long-range electrostatics. PET-MAD's energies favour large dipoles more than r²SCAN's do, so it probably exaggerates differences between layers. The slab's free faces can set its gap. The melt's height is fixed by an assumed volume for each oxide, which the added thickness mostly repeats.", "note": "This is one small glass. Its step scatters from glass to glass by 0.6 to 1.2 V, depending on the layer, so only the mean of many is a prediction. A state's shares are as our DFT code divides it among the atoms, and another division would give other shares.", "caution": "Some of these results are doubtful; see the notes after them.", "zero_of_the_shifts": "The blank only adds HfO₂ to HfO₂, which should shift nothing, yet its vacuum step lies 0.26 ± 0.05 V from that of the stack with no layer, for an unknown cause. So the zero of these shifts is unsure by about that much, and those from the blank were mostly more negative than the measured ones.", "threshold_shift_of_all_cells_V": {"mean": -0.492, "standard_error": 0.078, "cells": 128, "mean_from_the_stack_with_no_layer": -0.228}, "r2SCAN": {"vacuum_step_hafnia_less_silica_eV": -1.012, "slab_gap_eV": 3.184, "highest_filled_state_shares": {"O": 0.95, "Si": 0.01, "Hf": 0.02, "Sm": 0.02, "Te": 0.01}, "lowest_empty_state_shares": {"O": 0.45, "Si": 0.02, "Hf": 0.01, "Sm": 0.01, "Te": 0.51}, "threshold_shift_V": -0.41, "largest_force_left_eV_per_angstrom": 0.643, "dopants": {"Sm": {"effective_coordination_number": 5.91, "oxygen_bond_angstrom": 2.327, "share_of_its_oxygens_on_Si": 0.09, "share_of_its_oxygens_on_Hf": 0.82}, "Te": {"effective_coordination_number": 3.07, "oxygen_bond_angstrom": 1.917, "share_of_its_oxygens_on_Si": 0.25, "share_of_its_oxygens_on_Hf": 0.5}}, "Si_O_Si_bridges": 44, "oxygens_on_one_Si": 8, "O_O_bonds": 0}, "structure_from_the_learned_potentials": {"cell_angstrom": [10.5, 10.5, 30.0], "elements": "O O Si O O O O O O Si Si O Si Si Si O O O Si O O O Si O O O Si Si O O Si O O O Si O Si O O Si O O O O O Si O Si O Si Si O O Si Si Si O O O O O Si O O O O Si Si O O O O Hf Hf O Hf O O Hf O Hf O O Hf Hf O Hf O Hf O O O O O O Hf O O O O O Hf O Hf O O Hf Hf O O Hf O O O O O O O O O Hf O O O O Hf O O Hf Hf Hf O O Hf O Hf Hf O O O O O Hf O O O Sm O O O Sm O Te Sm O O O Te Sm Te O O O O O Te", "tags": "1000010001111101010001000001111010010001110111011001110010010001001010101112121211112221212222111111221111212121222121221211221211112222222211221111111111111111111111", "positions_angstrom": [[5.321, 4.352, 10.347], [2.27, 1.735, 8.558], [4.449, 5.534, 6.361], [8.019, 7.15, 5.368], [8.524, 3.012, 6.593], [0.905, 4.18, 10.467], [5.318, 6.712, 5.62], [0.569, 9.319, 8.808], [6.514, 10.289, 7.858], [2.657, 0.701, 9.773], [6.747, 10.216, 13.228], [5.77, 8.548, 9.82], [9.067, 1.805, 12.578], [0.989, 10.448, 12.2], [6.81, 8.898, 8.676], [7.839, 0.725, 12.526], [5.598, 1.404, 5.995], [8.335, 9.038, 9.314], [6.651, 0.181, 6.26], [6.735, 7.722, 7.566], [9.37, 0.597, 8.012], [5.206, 0.405, 13.131], [8.494, 4.187, 7.705], [1.124, 5.967, 8.484], [9.398, 8.479, 7.059], [2.342, 7.92, 7.337], [1.857, 1.486, 6.971], [9.78, 3.959, 10.342], [3.819, 1.012, 10.88], [10.15, 6.24, 16.157], [7.545, 3.135, 14.761], [7.057, 4.287, 8.406], [4.174, 4.576, 12.765], [2.818, 5.676, 6.267], [5.484, 4.293, 8.75], [4.233, 2.959, 15.011], [4.62, 2.615, 6.493], [8.17, 0.663, 5.824], [8.886, 5.684, 7.289], [5.444, 8.251, 11.366], [8.06, 3.85, 16.098], [6.652, 8.884, 12.24], [1.88, 10.378, 6.739], [5.25, 6.672, 11.614], [9.229, 2.704, 11.223], [1.555, 5.599, 10.035], [4.791, 5.529, 7.956], [4.939, 4.207, 14.173], [4.067, 9.0, 11.767], [1.972, 9.331, 7.972], [1.638, 6.504, 7.017], [9.164, 5.404, 10.841], [10.468, 1.028, 12.843], [4.444, 5.292, 11.332], [9.27, 1.555, 6.689], [6.573, 7.714, 5.946], [7.052, 9.645, 14.683], [0.367, 1.914, 6.412], [4.869, 4.063, 5.761], [8.856, 2.788, 13.842], [4.868, 2.918, 8.095], [9.285, 6.987, 6.407], [3.149, 9.836, 8.964], [6.51, 4.003, 13.821], [9.59, 3.572, 8.733], [6.321, 9.27, 5.474], [3.9, 0.057, 12.225], [9.541, 9.507, 8.315], [1.328, 0.446, 10.683], [3.066, 2.214, 6.174], [3.108, 5.583, 10.449], [0.346, 6.641, 6.016], [4.796, 4.603, 20.39], [8.144, 4.515, 20.51], [4.905, 8.258, 18.97], [3.121, 0.795, 23.095], [2.162, 4.205, 16.364], [8.37, 9.886, 22.616], [4.858, 9.626, 20.486], [6.619, 7.482, 24.629], [10.235, 1.509, 19.079], [3.453, 3.155, 20.741], [10.027, 8.447, 20.887], [5.144, 1.254, 16.149], [10.12, 6.042, 23.106], [3.116, 4.668, 24.579], [8.374, 3.378, 24.202], [0.21, 2.369, 17.122], [4.872, 8.629, 24.2], [6.761, 0.524, 20.909], [1.372, 7.158, 22.813], [4.869, 1.913, 22.809], [4.871, 7.161, 22.811], [3.118, 9.919, 24.563], [8.435, 8.252, 18.729], [8.356, 9.666, 20.497], [6.45, 7.821, 16.89], [1.42, 0.359, 18.958], [5.384, 5.57, 18.54], [10.083, 0.573, 20.924], [10.119, 7.481, 24.629], [3.121, 6.042, 23.106], [3.087, 8.556, 20.649], [1.608, 4.575, 20.403], [6.689, 8.515, 20.618], [10.087, 5.591, 20.972], [6.62, 6.045, 23.103], [2.988, 1.703, 19.408], [10.124, 2.228, 24.622], [1.115, 8.177, 18.922], [8.371, 8.632, 24.201], [8.392, 5.715, 18.863], [8.376, 4.637, 22.623], [1.375, 1.912, 22.804], [1.366, 9.884, 22.615], [6.601, 5.897, 20.876], [6.623, 9.924, 24.572], [1.111, 2.786, 19.817], [4.876, 9.885, 22.617], [10.125, 4.67, 24.58], [1.36, 9.533, 20.527], [3.121, 2.225, 24.629], [3.182, 4.613, 18.812], [3.159, 5.876, 20.962], [4.866, 4.634, 22.623], [4.87, 3.378, 24.204], [4.324, 9.819, 16.017], [6.621, 4.671, 24.574], [4.235, 4.502, 17.046], [6.605, 7.184, 19.014], [10.029, 7.055, 19.412], [2.971, 0.5, 21.018], [8.369, 7.161, 22.812], [10.122, 0.793, 23.096], [6.62, 2.231, 24.625], [1.371, 8.628, 24.2], [6.62, 0.796, 23.097], [3.123, 7.478, 24.632], [10.12, 9.922, 24.571], [8.372, 1.912, 22.809], [2.451, 0.106, 12.988], [6.448, 3.406, 20.391], [1.373, 3.377, 24.202], [1.371, 4.633, 22.621], [6.712, 1.793, 15.064], [9.83, 6.668, 13.412], [9.642, 4.467, 17.318], [0.792, 5.548, 18.8], [5.301, 2.878, 17.54], [8.867, 3.078, 19.214], [6.749, 1.725, 18.982], [6.523, 0.424, 17.26], [1.764, 2.433, 15.944], [3.03, 7.11, 18.9], [9.835, 8.908, 15.532], [0.344, 8.968, 12.326], [4.707, 0.686, 19.198], [4.884, 8.023, 15.727], [7.982, 9.474, 16.671], [0.332, 7.472, 14.954], [3.009, 1.676, 17.149], [3.582, 7.112, 16.77], [8.634, 0.312, 18.745], [1.006, 6.828, 10.984], [4.865, 5.367, 15.315], [9.77, 7.279, 11.587]]}, "structure_after_r2SCAN": {"cell_angstrom": [10.5, 10.5, 30.0], "elements": "O O Si O O O O O O Si Si O Si Si Si O O O Si O O O Si O O O Si Si O O Si O O O Si O Si O O Si O O O O O Si O Si O Si Si O O Si Si Si O O O O O Si O O O O Si Si O O O O Hf Hf O Hf O O Hf O Hf O O Hf Hf O Hf O Hf O O O O O O Hf O O O O O Hf O Hf O O Hf Hf O O Hf O O O O O O O O O Hf O O O O Hf O O Hf Hf Hf O O Hf O Hf Hf O O O O O Hf O O O Sm O O O Sm O Te Sm O O O Te Sm Te O O O O O Te", "tags": "1000010001111101010001000001111010010001110111011001110010010001001010101112121211112221212222111111221111212121222121221211221211112222222211221111111111111111111111", "positions_angstrom": [[5.356, 4.384, 10.336], [2.27, 1.735, 8.558], [4.449, 5.534, 6.361], [8.019, 7.15, 5.368], [8.524, 3.012, 6.593], [0.93, 4.211, 10.459], [5.318, 6.712, 5.62], [0.569, 9.319, 8.808], [6.514, 10.289, 7.858], [2.655, 0.706, 9.758], [6.727, 10.294, 13.094], [5.73, 8.558, 9.779], [9.087, 1.853, 12.538], [1.014, 10.513, 12.196], [6.81, 8.898, 8.676], [7.882, 0.754, 12.462], [5.598, 1.404, 5.995], [8.333, 9.036, 9.312], [6.651, 0.181, 6.26], [6.735, 7.722, 7.566], [9.37, 0.597, 8.012], [5.245, 0.538, 12.988], [8.494, 4.187, 7.705], [1.124, 5.967, 8.484], [9.398, 8.479, 7.059], [2.342, 7.92, 7.337], [1.857, 1.486, 6.971], [9.808, 3.986, 10.333], [3.815, 1.074, 10.829], [9.99, 7.087, 16.221], [7.508, 3.289, 14.614], [7.057, 4.287, 8.406], [4.04, 4.592, 12.586], [2.818, 5.676, 6.267], [5.484, 4.293, 8.75], [4.145, 2.893, 14.614], [4.62, 2.615, 6.493], [8.17, 0.663, 5.824], [8.886, 5.684, 7.289], [5.413, 8.294, 11.331], [8.026, 4.216, 15.81], [6.647, 8.937, 12.156], [1.88, 10.378, 6.739], [5.217, 6.722, 11.586], [9.245, 2.728, 11.178], [1.569, 5.633, 10.022], [4.791, 5.529, 7.956], [4.862, 4.187, 13.933], [4.06, 9.074, 11.75], [1.972, 9.331, 7.972], [1.638, 6.504, 7.017], [9.198, 5.434, 10.856], [10.496, 1.105, 12.813], [4.422, 5.354, 11.234], [9.27, 1.555, 6.689], [6.573, 7.714, 5.946], [6.893, 9.751, 14.583], [0.367, 1.914, 6.412], [4.869, 4.063, 5.761], [8.843, 2.857, 13.768], [4.868, 2.918, 8.095], [9.285, 6.987, 6.407], [3.149, 9.836, 8.964], [6.44, 3.968, 13.573], [9.59, 3.572, 8.733], [6.321, 9.27, 5.474], [3.903, 0.143, 12.18], [9.541, 9.507, 8.315], [1.328, 0.454, 10.662], [3.066, 2.214, 6.174], [3.14, 5.659, 10.298], [0.346, 6.641, 6.016], [4.672, 5.053, 20.274], [8.075, 5.104, 20.294], [4.86, 8.922, 18.726], [3.036, 1.41, 22.872], [2.248, 4.617, 16.057], [8.286, 10.501, 22.393], [4.776, 10.304, 20.247], [6.535, 8.096, 24.407], [10.171, 2.089, 18.83], [3.226, 3.756, 20.836], [9.966, 9.014, 20.663], [4.989, 1.514, 16.026], [10.036, 6.657, 22.883], [3.032, 5.283, 24.357], [8.289, 3.992, 23.98], [0.247, 2.931, 16.924], [4.787, 9.244, 23.978], [6.682, 1.108, 20.669], [1.287, 7.773, 22.591], [4.785, 2.528, 22.587], [4.786, 7.775, 22.589], [3.034, 10.533, 24.34], [8.32, 8.817, 18.608], [8.275, 10.244, 20.293], [6.454, 8.169, 16.739], [1.372, 1.014, 18.745], [5.146, 6.144, 18.48], [9.985, 1.147, 20.689], [10.034, 8.095, 24.406], [3.036, 6.656, 22.884], [3.008, 9.194, 20.408], [1.513, 5.13, 20.279], [6.577, 9.111, 20.465], [10.006, 6.171, 20.732], [6.535, 6.66, 22.88], [2.866, 2.442, 19.227], [10.04, 2.843, 24.4], [0.995, 8.868, 18.652], [8.286, 9.247, 23.978], [8.311, 6.288, 18.648], [8.291, 5.252, 22.4], [1.29, 2.527, 22.581], [1.282, 10.499, 22.393], [6.539, 6.473, 20.681], [6.538, 10.539, 24.35], [0.918, 3.369, 19.74], [4.792, 10.5, 22.394], [10.041, 5.285, 24.358], [1.281, 10.179, 20.301], [3.036, 2.84, 24.407], [3.187, 4.535, 18.629], [3.094, 6.446, 20.66], [4.782, 5.249, 22.401], [4.786, 3.992, 23.982], [4.242, 10.036, 15.766], [6.537, 5.286, 24.352], [4.216, 5.063, 16.901], [6.482, 7.76, 18.907], [9.992, 7.654, 19.169], [2.88, 1.133, 20.806], [8.285, 7.776, 22.589], [10.038, 1.408, 22.874], [6.536, 2.846, 24.403], [1.286, 9.243, 23.978], [6.536, 1.41, 22.875], [3.039, 8.093, 24.409], [10.036, 10.537, 24.348], [8.288, 2.527, 22.587], [2.472, 0.19, 12.97], [6.383, 3.982, 20.196], [1.289, 3.992, 23.979], [1.286, 5.248, 22.398], [6.753, 1.964, 15.118], [9.947, 6.805, 13.448], [9.57, 5.029, 17.062], [0.922, 6.195, 18.643], [5.261, 3.368, 17.148], [8.801, 3.679, 18.97], [6.714, 2.329, 18.668], [6.284, 0.657, 17.222], [1.775, 2.855, 15.682], [2.935, 7.733, 18.662], [9.788, 9.517, 15.03], [0.394, 9.022, 12.356], [4.586, 1.425, 19.033], [4.996, 8.337, 15.481], [8.005, 9.964, 16.541], [0.325, 8.014, 14.835], [2.963, 2.041, 16.889], [3.738, 7.316, 16.525], [8.602, 0.878, 18.484], [1.042, 6.848, 11.003], [4.82, 5.401, 14.989], [9.813, 7.289, 11.6]]}, "notes_on_the_results": {"known_limit": "Where our DFT code holds a lanthanide's 4f shell in the core, it uses pslibrary's PAW files with an added f projector. That projector was set by agreement with VASP, so a repeat in VASP isn't wholly independent. "}, "run_times": ["melt and quench of 2 cells with the learned potential PET-MAD, 64 runs (166 atoms): 2,149 to 7,914 s each on 4 vCPUs (AMD EPYC, Intel Xeon).", "r²SCAN relaxation in our DFT code, 128 runs (166 atoms): 129 to 959 s each on 16 vCPUs (AMD EPYC, Intel Xeon).", "HSE06 single point in our DFT code, 4 runs (166 atoms): 522 to 1,186 s each on 16 vCPUs (AMD EPYC, Intel Xeon)."]}